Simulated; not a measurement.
{"formula": "MgV3O6", "space_group": "P1", "property": "band gap and magnetic moments under pressure", "method": {"name": "r²SCAN+U (U = 1 eV on V), from cells of slightly less and more volume with the shape and atoms relaxed, at 0 K", "program": "dft", "known_error": "In our tests of r²SCAN on nine mostly stiff crystals without moments, the gap's dE/d ln V was on average 1.0 eV from the measured one and its dE/dP 7 meV per GPa, though a soft crystal's error per GPa can be many times that, and those tests say nothing of a magnet's slopes."}, "notes": ["The remaining notes are on the crystal's structure and ground state.", "In our tests on oxides, the gap in r²SCAN with a U missed measured ones by 0.5 eV on average, and was about as often too wide as too narrow.", "r²SCAN+U can choose the wrong magnetic order, or give one to a crystal that really has none."], "caution": "The crystal's structure or ground state is in some doubt; see the notes after the results.", "structure": {"cell": {"a": 5.068, "b": 4.995, "c": 5.375, "alpha": 105.96, "beta": 104.71, "gamma": 111.2}, "sites": [["Mg", "1a", 0, 0, 0], ["V", "1a", 0.4508, 0.5509, 0.5042], ["V", "1a", 0.6522, 0.3981, 0.9883], ["V", "1a", 0.8286, 0.2012, 0.4721], ["O", "1a", 0.0233, 0.4011, 0.2527], ["O", "1a", 0.2758, 0.3349, 0.6969], ["O", "1a", 0.4467, 0.2172, 0.2246], ["O", "1a", 0.6277, 0.9773, 0.6977], ["O", "1a", 0.746, 0.8005, 0.222], ["O", "1a", 0.8384, 0.5692, 0.7342]], "relaxed_in": "r²SCAN+U (U = 1 eV on V)", "starting_structure": "a calculated one from the Materials Project"}, "values": {"gap_slope_with_pressure_meV_per_GPa": -48.4, "gap_slope_with_log_volume_eV": 3.51, "least_direct_gap_slope_with_log_volume_eV": 3.23, "log_moment_slope_with_log_volume": 0.19, "hydrostatic_bulk_modulus_GPa": 72.5}, "ground_state": {"method": "r²SCAN+U", "program": "dft", "energy_above_hull_meV_per_atom": 95, "band_gap_eV": 0.43, "magnetic_order": "ferromagnetic"}, "notes_on_the_results": {"notes": ["With 2% less and more volume (steps of 0.02 in ln V), and the shape and atoms relaxed, in the same magnetic order, the pressure changes by +1.37 and −1.53 GPa, which is a bulk modulus of 72.5 GPa. Each 1% of volume changes a by 0.31%, b by 0.27% and c by 0.60%, and the angles too.", "The r²SCAN+U gap changes by −68 meV when squeezed and by +72 meV when stretched, so dE/d ln V is 3.51 eV and dE/dP is −48.4 meV per GPa.", "The least direct gap changes by −64 meV when squeezed and by +65 meV when stretched, so its dE/d ln V is 3.23 eV and its dE/dP is −44.6 meV per GPa.", "The integral of the spin density's size, which is 0.55 μB per atom, changes by −0.40% when squeezed and by +0.35% when stretched, so d ln m/d ln V is 0.19. The net moment doesn't change.", "The remaining notes are on the crystal's structure and ground state.", "Another structure of this formula, one from the Materials Project in space group P1 too but with its atoms arranged differently, lies 17 meV per atom below the crystal."]}, "run_times": {"this_property": ["r²SCAN+U relaxation in a fixed cell, 9 runs (10 atoms, 360 k-points, spin-polarised): from 50 s (2 steps) to 3.1 min (6 steps) on 16 vCPUs (AMD EPYC), summing to 15 min.", "r²SCAN+U single point with band energies, 3 runs (10 atoms, 360 k-points, bands at 128 k-points, spin-polarised): 21 to 33 s each on 16 vCPUs (AMD EPYC), summing to 81 s.", "Together these used 4.4 vCPU-hours."]}}